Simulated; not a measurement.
{"formula": "C12H9CdCl2N3", "space_group": "P-1", "property": "electric field gradients and quadrupole couplings", "method": {"name": "r²SCAN+rVV10", "program": "dft", "known_error": "In our tests on 74 crystals, 83 quadrupole couplings of various elements lay typically 10% from the measured ones, and within 25% four times in five, though small ones can be far off."}, "notes": ["The gradients are for atoms at rest. Vzz is the tensor's principal value of largest size. A coupling is the size of eQVzz/h, for the isotope's tabulated quadrupole moment Q (Stone, IAEA, INDC(NDS)-0833, 2021). A site's number counts its element's sites in the structure's order.", "Our tests had no ²H, and no ¹⁴N in a molecule. Where water or a CH₃, NH₃ or NH₄ group turns, a measured coupling is an average, and can be far smaller.", "The remaining notes are on the crystal's structure and ground state.", "In a crystal of molecules, the gap in r²SCAN+rVV10 was typically 35 to 45% narrower than by G₀W₀ in our tests."], "caution": "Some of these results are doubtful; see the notes after them.", "values": {"sites": {"Cd": {"Vzz_1e21_V_per_m2": -4.24, "asymmetry": 0.74}, "C1": {"Vzz_1e21_V_per_m2": 2.73, "asymmetry": 0.05}, "C2": {"Vzz_1e21_V_per_m2": 2.49, "asymmetry": 0.28}, "C3": {"Vzz_1e21_V_per_m2": 2.79, "asymmetry": 0.01}, "C4": {"Vzz_1e21_V_per_m2": -2.29, "asymmetry": 0.31}, "C5": {"Vzz_1e21_V_per_m2": 2.4, "asymmetry": 0.37}, "C6": {"Vzz_1e21_V_per_m2": -2.74, "asymmetry": 0.06}, "C7": {"Vzz_1e21_V_per_m2": -1.91, "asymmetry": 0.3}, "C8": {"Vzz_1e21_V_per_m2": 1.98, "asymmetry": 0.92}, "C9": {"Vzz_1e21_V_per_m2": 3.33, "asymmetry": 0.8}, "C10": {"Vzz_1e21_V_per_m2": 2.92, "asymmetry": 0.19}, "C11": {"Vzz_1e21_V_per_m2": 3.32, "asymmetry": 0.05}, "C12": {"Vzz_1e21_V_per_m2": 3.92, "asymmetry": 0.06}, "N1": {"Vzz_1e21_V_per_m2": -5.08, "asymmetry": 0.67, "isotope": "14N", "quadrupole_coupling_size_MHz": 2.51, "highest_NQR_line_MHz": 2.3}, "N2": {"Vzz_1e21_V_per_m2": -5.35, "asymmetry": 0.42, "isotope": "14N", "quadrupole_coupling_size_MHz": 2.64, "highest_NQR_line_MHz": 2.26}, "N3": {"Vzz_1e21_V_per_m2": -7.11, "asymmetry": 0.07, "isotope": "14N", "quadrupole_coupling_size_MHz": 3.51, "highest_NQR_line_MHz": 2.7}, "H1": {"Vzz_1e21_V_per_m2": 2.88, "asymmetry": 0.07, "isotope": "2H", "quadrupole_coupling_size_MHz": 0.199, "highest_NQR_line_MHz": 0.153}, "H2": {"Vzz_1e21_V_per_m2": 2.88, "asymmetry": 0.06, "isotope": "2H", "quadrupole_coupling_size_MHz": 0.199, "highest_NQR_line_MHz": 0.152}, "H3": {"Vzz_1e21_V_per_m2": 2.9, "asymmetry": 0.06, "isotope": "2H", "quadrupole_coupling_size_MHz": 0.2, "highest_NQR_line_MHz": 0.153}, "H4": {"Vzz_1e21_V_per_m2": 2.86, "asymmetry": 0.06, "isotope": "2H", "quadrupole_coupling_size_MHz": 0.198, "highest_NQR_line_MHz": 0.152}, "H5": {"Vzz_1e21_V_per_m2": 2.93, "asymmetry": 0.17, "isotope": "2H", "quadrupole_coupling_size_MHz": 0.202, "highest_NQR_line_MHz": 0.16}, "H6": {"Vzz_1e21_V_per_m2": 2.71, "asymmetry": 0.08, "isotope": "2H", "quadrupole_coupling_size_MHz": 0.187, "highest_NQR_line_MHz": 0.144}, "H7": {"Vzz_1e21_V_per_m2": 2.73, "asymmetry": 0.09, "isotope": "2H", "quadrupole_coupling_size_MHz": 0.189, "highest_NQR_line_MHz": 0.146}, "H8": {"Vzz_1e21_V_per_m2": 2.85, "asymmetry": 0.04, "isotope": "2H", "quadrupole_coupling_size_MHz": 0.197, "highest_NQR_line_MHz": 0.15}, "H9": {"Vzz_1e21_V_per_m2": 2.86, "asymmetry": 0.03, "isotope": "2H", "quadrupole_coupling_size_MHz": 0.197, "highest_NQR_line_MHz": 0.149}, "Cl1": {"Vzz_1e21_V_per_m2": -7.98, "asymmetry": 0.45, "Vzz_axis": "at 89° to its shortest bond (to Cd)", "isotope": "35Cl", "quadrupole_coupling_size_MHz": 15.8, "highest_NQR_line_MHz": 8.14}, "Cl2": {"Vzz_1e21_V_per_m2": 9.14, "asymmetry": 0.39, "Vzz_axis": "at 78° to the line to its nearest atom, an H", "isotope": "35Cl", "quadrupole_coupling_size_MHz": 18.1, "highest_NQR_line_MHz": 9.26}}}, "structure": {"cell": {"a": 7.687, "b": 8.801, "c": 9.377, "alpha": 103.36, "beta": 100.22, "gamma": 102.17}, "sites": [["Cd", "2i", 0.2021, 0.011, 0.1543], ["C", "2i", 0.1208, 0.397, 0.6673], ["C", "2i", 0.1363, 0.3082, 0.5297], ["C", "2i", 0.1548, 0.3447, 0.7978], ["C", "2i", 0.1895, 0.1655, 0.5261], ["C", "2i", 0.2109, 0.2048, 0.7969], ["C", "2i", 0.2283, 0.1168, 0.6589], ["C", "2i", 0.2688, 0.942, 0.4663], ["C", "2i", 0.3081, 0.8015, 0.3744], ["C", "2i", 0.3266, 0.674, 0.1351], ["C", "2i", 0.3529, 0.6779, 0.4306], ["C", "2i", 0.3724, 0.5461, 0.1821], ["C", "2i", 0.3849, 0.5485, 0.3319], ["N", "2i", 0.2157, 0.0536, 0.4084], ["N", "2i", 0.2781, 0.975, 0.6166], ["N", "2i", 0.2948, 0.7983, 0.2286], ["H", "2i", 0.0806, 0.5091, 0.6762], ["H", "2i", 0.1067, 0.3452, 0.4275], ["H", "2i", 0.1342, 0.4146, 0.9018], ["H", "2i", 0.2417, 0.167, 0.8984], ["H", "2i", 0.3263, 0.9131, 0.6885], ["H", "2i", 0.3162, 0.6794, 0.0195], ["H", "2i", 0.3619, 0.6833, 0.5485], ["H", "2i", 0.3982, 0.4466, 0.104], ["H", "2i", 0.4184, 0.4486, 0.3699], ["Cl", "2i", 0.0264, 0.8172, 0.8918], ["Cl", "2i", 0.5051, 0.1847, 0.1591]], "relaxed_in": "r²SCAN+rVV10", "starting_structure": "a measured one from the Crystallography Open Database"}, "ground_state": {"method": "r²SCAN+rVV10", "program": "dft", "energy_above_hull_meV_per_atom": 179, "magnetic_order": "none"}, "notes_on_the_results": {"notes": ["By Löwdin's projections, Cl1's p orbital along the axis of Vzz holds 1.97 electrons, and the two across it 1.86 each on average; Cl2's p orbital along the axis of Vzz holds 1.83 electrons, and the two across it 1.93 each on average. These counts move charge from anions to cations, so they compare only between sites with like neighbours, and to about 0.03 electron. In our tests an imbalance of under 0.2 electron followed the gradient poorly.", "Where the asymmetry is near 1, Vzz's sign and axis say little.", "The remaining notes are on the crystal's structure and ground state.", "Its volume ends 5% smaller than in the measured structure from which it began. The calculation leaves out thermal and zero-point expansion."]}, "run_times": {"this_property": ["r²SCAN+rVV10 single point with electric field gradients (54 atoms, 80 k-points): 21 s on 16 vCPUs (AMD EPYC).", "r²SCAN+rVV10 single point (54 atoms, 80 k-points): 32 s on 16 vCPUs (AMD EPYC).", "Together these used 14 vCPU-minutes."]}}